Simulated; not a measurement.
{"formula": "CaAg2Ge2", "space_group": "I4/mmm", "property": "dilute substitutional solute", "of": {"solute": "Mn"}, "method": {"name": "r²SCAN supercell, relaxed in a fixed cell and corrected for its strain", "program": "dft", "known_error": "In pure non-magnetic metals, plain r²SCAN missed 22 measured heats of solution by 0.13 eV on average and up to 0.5, 32 changes of volume by 0.6 Å³ and up to 3.8, with transition metals' the worst, and 18 bindings with a vacancy by 0.07 eV and up to 0.2, and all three heats at saturation were 0.3 to 0.7 eV too high; no compound was checked."}, "notes": ["One atom of Mn took the place of one of Ag or Ge or Ca in a supercell of 50 atoms that repeats every 9.7 Å, and the atoms were relaxed in the fixed cell. Each of three unlike sites was calculated."], "caution": "Some of these results are doubtful; see the notes after them.", "structure": {"cell": {"a": 4.323, "c": 10.895}, "sites": [["Ca", "2a", 0, 0, 0], ["Ag", "4d", 0, 0.5, 0.25], ["Ge", "4e", 0, 0, 0.3901]], "relaxed_in": "r²SCAN", "starting_structure": "a measured one from the Crystallography Open Database"}, "values": {"replaces": "Ag", "heat_of_solution_from_its_element_eV": -0.41, "chemical_potential_of_the_replaced_atom_for_that_heat_from_its_element_eV": 0.0, "heat_of_solution_at_saturation_eV": 0.04, "change_of_volume_Å3_per_solute_atom": -2.7, "solute_moment_μB": 3.9}, "ground_state": {"method": "r²SCAN", "program": "dft", "energy_above_hull_meV_per_atom": 14, "magnetic_order": "none"}, "notes_on_the_results": {"notes": ["Its heat of solution on Ag is −0.41 eV, counted from antiferromagnetic δ-Mn (space group Im-3m, lower in r²SCAN than its usual form), so dissolving it gives off heat. That is for the growth of the host that favours the solute most, with a chemical potential, counted from the element at 0 K, of 0.00 eV for Ag, in equilibrium with elemental Ag. The heat would be 1.12 eV on Ge and 1.51 eV on Ca, in the growth that favours each. So those differences needn't be site preferences. The Mn prefers the site of Ag to that of Ge by 1.62 eV where the host is grown poorest in Ag or Ca, and the site of Ag to that of Ge by 1.53 eV where it is poorest in Ge. At saturation the heat on Ag is 0.04 eV, with chemical potentials, counted from the elements at 0 K, of −0.45 eV for Mn and 0.00 eV for Ag, in equilibrium with elemental Ag, solid CaGe₂ from the Materials Project and solid CaMn₂Ge₂ from the Materials Project. The higher the heat at saturation, the less dissolves.", "With the Mn on Ag, relaxing moves the nearest atoms: 4 Ge by 0.08 Å inwards; 4 Ag by 0.01 Å inwards. The Mn stays on the site, and as nearest neighbours has 4 Ge at 2.57 Å and 4 Ag at 3.05 Å. By the cell's stress and the host's bulk modulus, each atom of Mn would shrink the crystal by 2.7 Å³, or 13% of a mean atom's volume. The Mn has a moment of 3.86 μB. A real solute's may fluctuate or be screened, which this calculation can't show, and its size and heat depend on it. The cell has a net moment of 4.02 μB, along the solute's.", "On Ge the Mn would change the volume by +3.5 Å³, has a moment of 4.03 μB, and has 1 Ge at 2.43 Å and 4 Ag at 2.66 Å. On Ca it would change the volume by −1.8 Å³, ends 0.86 Å off the site, has a moment of 4.32 μB, and has 4 Ge at 2.79 Å and 2 Ag at 3.03 Å.", "No site between the atoms was calculated. Each cell was relaxed again after the Mn had been pushed 0.3 Å off its place, so that no symmetry could hold it. That lowered the cell's energy by 0.10 eV for the lone Mn on Ca, and the results above are for that form. A lower form may still have been missed. Zero-point motion and the entropy of vibrations are left out."]}, "run_times": {"this_property": ["Choice of a supercell: 3 s on 16 vCPUs (AMD EPYC).", "r²SCAN single point (5 atoms, 1,440 k-points): 89 s on 4 vCPUs (Intel Xeon 6975P-C).", "r²SCAN single point, 10 runs: from 20 s (5 atoms, 1,440 k-points) to 9.3 min (50 atoms, 144 k-points, spin-polarised) on 16 vCPUs, summing to 35 min.", "r²SCAN relaxation in a fixed cell, 13 runs (50 atoms, 18 k-points): from 31 s (4 steps) to 2.8 min (spin-polarised, 5 steps) on 16 vCPUs, summing to 18 min.", "Together these used 14 vCPU-hours.", "Its runs, timed or not, include those on the perfect crystal, but not any shared ones behind its elements' energies and its competing phases."]}}